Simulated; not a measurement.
{"formula": "Mn3As2", "space_group": "C2/m", "property": "electric field gradients and quadrupole couplings", "method": {"name": "r²SCAN", "program": "dft", "known_error": "In our tests on 74 crystals, none a known magnet or with a U, 83 quadrupole couplings lay typically 10% from the measured ones, but small ones can be far off, and in four salts with nearly degenerate d orbitals Fe's Mössbauer splittings were mostly 1.6 to 3 times too large."}, "notes": ["The gradients are for atoms at rest. Vzz is the tensor's principal value of largest size. A coupling is the size of eQVzz/h, for the isotope's tabulated quadrupole moment Q (Stone, IAEA, INDC(NDS)-0833, 2021). A site's number counts its element's sites in the structure's order.", "The gradients are those of the magnetic state, whose order, uneven filling of the orbitals or slight distortion can give a site a gradient or an asymmetry that the structure's symmetry forbids. Where it makes a site's atoms differ, the largest is given. An NQR line leaves out the hyperfine field of that order, which would split it.", "The remaining notes are on the crystal's structure and ground state.", "A non-collinear magnetic order, of which none was calculated, may be lower.", "r²SCAN can give a metal moments that are too large, or that the real one lacks, and can choose the wrong order.", "r²SCAN's large moments on Mn made several metals' volumes over 5% too large in our tests."], "caution": "The crystal's structure or ground state is in some doubt; see the notes after the results.", "structure": {"cell": {"a": 13.318, "b": 3.73, "c": 9.263, "beta": 132.11}, "sites": [["Mn", "2a", 0, 0, 0], ["Mn", "2d", 0, 0.5, 0.5], ["Mn", "4i", 0.1206, 0, 0.4211], ["Mn", "4i", 0.2003, 0, 0.8282], ["As", "4i", 0.2521, 0, 0.316], ["As", "4i", 0.4419, 0, 0.1606]], "relaxed_in": "r²SCAN", "starting_structure": "a calculated one from the Materials Project"}, "values": {"sites": {"Mn1": {"Vzz_1e21_V_per_m2": -3.62, "asymmetry": 0.2, "isotope": "55Mn", "quadrupole_coupling_size_MHz": 28.9, "highest_NQR_line_MHz": 8.61}, "Mn2": {"Vzz_1e21_V_per_m2": -3.33, "asymmetry": 0.67, "isotope": "55Mn", "quadrupole_coupling_size_MHz": 26.6, "highest_NQR_line_MHz": 7.43}, "Mn3": {"Vzz_1e21_V_per_m2": 0.91, "asymmetry": 0.68, "isotope": "55Mn", "quadrupole_coupling_size_MHz": 7.29, "highest_NQR_line_MHz": 2.04}, "Mn4": {"Vzz_1e21_V_per_m2": 0.99, "asymmetry": 0.76, "isotope": "55Mn", "quadrupole_coupling_size_MHz": 7.89, "highest_NQR_line_MHz": 2.17}, "As1": {"Vzz_1e21_V_per_m2": -4.77, "asymmetry": 0.23, "Vzz_axis": "at 88° to its shortest bond (to Mn)", "isotope": "75As", "quadrupole_coupling_size_MHz": 35.9, "highest_NQR_line_MHz": 18.1}, "As2": {"Vzz_1e21_V_per_m2": -5.55, "asymmetry": 0.51, "Vzz_axis": "at 13° to its shortest bond (to Mn)", "isotope": "75As", "quadrupole_coupling_size_MHz": 41.7, "highest_NQR_line_MHz": 21.7}}}, "ground_state": {"method": "r²SCAN", "program": "dft", "energy_above_hull_meV_per_atom": 31, "magnetic_order": "antiferromagnetic", "kind_of_order_is_decided_in_this_method": false}, "notes_on_the_results": {"notes": ["By Löwdin's projections, As1's p orbital along the axis of Vzz holds 1.49 electrons, and the two across it 1.41 each on average; As2's p orbital along the axis of Vzz holds 1.47 electrons, and the two across it 1.43 each on average. These counts move charge from anions to cations, so they compare only between sites with like neighbours, and to about 0.03 electron. In our tests an imbalance of under 0.2 electron followed the gradient poorly.", "At Mn1, Mn2, Mn3 and Mn4, a coarser mesh of k-points may change the gradient by up to a quarter, or by 0.04 × 10²¹ V/m² where it is small.", "The remaining notes are on the crystal's structure and ground state.", "The crystal lies 31 meV per atom above another structure of this formula, one from our own calculations in space group Ibam.", "The magnetic order is undecided, since the lowest states are too close to rank with confidence."]}, "run_times": {"this_property": ["r²SCAN single point with electric field gradients, 2 runs (20 atoms, spin-polarised): 95 s (270 k-points) and 2.2 min (600 k-points) on 16 vCPUs (AMD EPYC).", "r²SCAN single point (20 atoms, 320 k-points, spin-polarised): 2.6 min on 16 vCPUs (AMD EPYC).", "Together these used 1.7 vCPU-hours."]}}